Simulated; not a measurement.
{"material": "amorphous Sr₀.₆Sm₀.₄O₁.₂ on GaN", "family": "amorphous insulators on GaN and silicon carbide", "design": {"channel": "GaN", "host": "Sr", "guest": "Sm", "share": 0.4, "nitrogen": 0}, "what": "one periodic stack of amorphous Sr₀.₆Sm₀.₄O₁.₂ and GaN(0001), with two interfaces", "formula": "Ga120Sm18Sr27H18N120O63", "method": "Quenched from the melt with the learned potential PET-MAD, and partly relaxed in r²SCAN (our DFT code) with the channel's inner planes held. The barriers use this stack's line-up, HSE06 edges for the channel, and dielectric-dependent PBE0 edges for the vibrating glass. The channel is two mirrored halves, whose backs are capped with hydrogen and face each other across a gap.", "check_against_measurements": {"summary": "Barriers for holes were compared with 18 photoemission values from three groups, mostly of simple oxides on GaN. A change of insulator within one group's values was 0.63 eV off, against 1.03 eV for predicting no change, but among the metal oxides alone it was hardly better than predicting no change. Barriers for electrons failed the same check (1.6 eV off, no better than no change), and oxynitrides, the interface's own dipole and the other properties are unchecked.", "properties": {"barrier for holes": {"bar": "missed, with an error in a change of 0.63 eV, where 0.5 was allowed and predicting no change gives 1.03", "least_change_taken_as_resolved": "0.65 eV"}}, "failed": {"barrier for electrons": "an error in a change of 1.63 eV, against a bar of 0.50 and 1.60 for predicting no change"}}, "known_limit": "Against 12 measured cases on GaN and SiC, ten of this method's conduction edges were within about 0.8 eV, as often high as low. MgO's was about 3 eV too low, and that of an oxide of Al and Ti 1.5 eV too high. So a change in the barrier for electrons between insulators was no better than predicting none. Where our DFT code holds a lanthanide's 4f shell in the core, it uses pslibrary's PAW files with an added f projector. That projector was set by agreement with VASP, so a repeat in VASP isn't wholly independent.", "caveats": ["The learned potential treated Sm as Y. DFT has Sm with its 4f shell in the core, so the edges leave out any 4f levels.", "By our own rule, a cell is partly crystallised if its cations' strongest Bragg peak is over half a perfect crystal's. Glassy ones have 0.15 to 0.4 of it, and some lie between.", "The hybrid's gaps of these glasses can miss those of real films by about 2 eV either way. Silica's is 9.9 eV against a measured 8.9 (Afanas'ev and Stesmans, 2000), and MgO's barriers on GaN are 2.3 eV for holes and 0.1 for electrons, against a measured 1.2 and 2.8 (Supardan and colleagues, 2019)."], "quench_ps": 13.8, "partly_crystallised": false, "strongest_bragg_peak_of_the_cations": 0.356, "barriers_ev": {"electrons": 0.498, "holes": 0.977}, "r2scan_gap_at_one_k_point_ev": 2.273, "largest_force_left_ev_angstrom": 0.045, "structure_from_learned_potential": {"lattice_angstrom": [[9.567, 5.524, 0.0], [-9.567, 5.524, 0.0], [0.0, 0.0, 49.522]], "sites_fractional": [["Ga", 0.013, 0.4914, 0.5666], ["Ga", 0.1633, 0.8302, 0.568], ["Ga", 0.0121, 0.0099, 0.5692], ["Ga", 0.1676, 0.3497, 0.5679], ["Ga", 0.3321, 0.6735, 0.5567], ["Ga", 0.349, 0.1671, 0.5665], ["Ga", 0.4889, 0.491, 0.5655], ["Ga", 0.6522, 0.8227, 0.567], ["Ga", 0.4868, 0.018, 0.5662], ["Ga", 0.6785, 0.3458, 0.5693], ["Ga", 0.8372, 0.6788, 0.5691], ["Ga", 0.8247, 0.1544, 0.5692], ["N", 0.1619, 0.6653, 0.5522], ["N", 0.3183, 0.9923, 0.5506], ["N", 0.1798, 0.1813, 0.5565], ["N", 0.3314, 0.5059, 0.5513], ["N", 0.4974, 0.8468, 0.5541], ["N", 0.5089, 0.3355, 0.5532], ["N", 0.6608, 0.6603, 0.5541], ["N", 0.8302, 0.9907, 0.5556], ["N", 0.667, 0.1705, 0.5551], ["N", 0.8487, 0.5114, 0.5558], ["N", 0.0026, 0.8402, 0.5544], ["N", 0.9891, 0.3174, 0.5528], ["Ga", 0.1628, 0.6668, 0.5128], ["Ga", 0.3312, 0.9987, 0.5128], ["Ga", 0.1685, 0.1682, 0.5156], ["Ga", 0.3329, 0.4979, 0.5124], ["Ga", 0.5029, 0.838, 0.5134], ["Ga", 0.5017, 0.333, 0.5142], ["Ga", 0.6669, 0.6656, 0.5147], ["Ga", 0.8342, 0.9994, 0.5155], ["Ga", 0.6681, 0.1684, 0.5151], ["Ga", 0.8352, 0.5019, 0.5156], ["Ga", 0.0003, 0.8345, 0.5151], ["Ga", 0.9981, 0.3307, 0.514], ["N", 0.0, 0.5, 0.5012], ["N", 0.1667, 0.8333, 0.5012], ["N", 0.0, 0.0, 0.5012], ["N", 0.1667, 0.3333, 0.5012], ["N", 0.3333, 0.6667, 0.5012], ["N", 0.3333, 0.1667, 0.5012], ["N", 0.5, 0.5, 0.5012], ["N", 0.6667, 0.8333, 0.5012], ["N", 0.5, 0.0, 0.5012], ["N", 0.6667, 0.3333, 0.5012], ["N", 0.8333, 0.6667, 0.5012], ["N", 0.8333, 0.1667, 0.5012], ["Ga", 0.0, 0.5, 0.4617], ["Ga", 0.1667, 0.8333, 0.4617], ["Ga", 0.0, 0.0, 0.4617], ["Ga", 0.1667, 0.3333, 0.4617], ["Ga", 0.3333, 0.6667, 0.4617], ["Ga", 0.3333, 0.1667, 0.4617], ["Ga", 0.5, 0.5, 0.4617], ["Ga", 0.6667, 0.8333, 0.4617], ["Ga", 0.5, 0.0, 0.4617], ["Ga", 0.6667, 0.3333, 0.4617], ["Ga", 0.8333, 0.6667, 0.4617], ["Ga", 0.8333, 0.1667, 0.4617], ["N", 0.1667, 0.6667, 0.4488], ["N", 0.3333, 1.0, 0.4488], ["N", 0.1667, 0.1667, 0.4488], ["N", 0.3333, 0.5, 0.4488], ["N", 0.5, 0.8333, 0.4488], ["N", 0.5, 0.3333, 0.4488], ["N", 0.6667, 0.6667, 0.4488], ["N", 0.8333, 1.0, 0.4488], ["N", 0.6667, 0.1667, 0.4488], ["N", 0.8333, 0.5, 0.4488], ["N", 0.0, 0.8333, 0.4488], ["N", 1.0, 0.3333, 0.4488], ["Ga", 0.1667, 0.6667, 0.4092], ["Ga", 0.3333, 1.0, 0.4092], ["Ga", 0.1667, 0.1667, 0.4092], ["Ga", 0.3333, 0.5, 0.4092], ["Ga", 0.5, 0.8333, 0.4092], ["Ga", 0.5, 0.3333, 0.4092], ["Ga", 0.6667, 0.6667, 0.4092], ["Ga", 0.8333, 1.0, 0.4092], ["Ga", 0.6667, 0.1667, 0.4092], ["Ga", 0.8333, 0.5, 0.4092], ["Ga", 0.0, 0.8333, 0.4092], ["Ga", 1.0, 0.3333, 0.4092], ["N", 0.0, 0.5, 0.3963], ["N", 0.1667, 0.8333, 0.3963], ["N", 0.0, 0.0, 0.3963], ["N", 0.1667, 0.3333, 0.3963], ["N", 0.3333, 0.6667, 0.3963], ["N", 0.3333, 0.1667, 0.3963], ["N", 0.5, 0.5, 0.3963], ["N", 0.6667, 0.8333, 0.3963], ["N", 0.5, 0.0, 0.3963], ["N", 0.6667, 0.3333, 0.3963], ["N", 0.8333, 0.6667, 0.3963], ["N", 0.8333, 0.1667, 0.3963], ["Ga", 0.0, 0.5, 0.3568], ["Ga", 0.1667, 0.8333, 0.3568], ["Ga", 0.0, 0.0, 0.3568], ["Ga", 0.1667, 0.3333, 0.3568], ["Ga", 0.3333, 0.6667, 0.3568], ["Ga", 0.3333, 0.1667, 0.3568], ["Ga", 0.5, 0.5, 0.3568], ["Ga", 0.6667, 0.8333, 0.3568], ["Ga", 0.5, 0.0, 0.3568], ["Ga", 0.6667, 0.3333, 0.3568], ["Ga", 0.8333, 0.6667, 0.3568], ["Ga", 0.8333, 0.1667, 0.3568], ["N", 0.1667, 0.6667, 0.3439], ["N", 0.3333, 1.0, 0.3439], ["N", 0.1667, 0.1667, 0.3439], ["N", 0.3333, 0.5, 0.3439], ["N", 0.5, 0.8333, 0.3439], ["N", 0.5, 0.3333, 0.3439], ["N", 0.6667, 0.6667, 0.3439], ["N", 0.8333, 1.0, 0.3439], ["N", 0.6667, 0.1667, 0.3439], ["N", 0.8333, 0.5, 0.3439], ["N", 0.0, 0.8333, 0.3439], ["N", 1.0, 0.3333, 0.3439], ["H", 0.3333, 1.0, 0.3233], ["H", 0.1667, 0.1667, 0.3233], ["H", 0.3333, 0.5, 0.3233], ["H", 0.5, 0.8333, 0.3233], ["H", 0.6667, 0.6667, 0.3233], ["H", 0.6667, 0.1667, 0.3233], ["H", 0.8333, 0.5, 0.3233], ["H", 0.0, 0.8333, 0.3233], ["H", 1.0, 0.3333, 0.3233], ["Ga", 0.008, 0.5012, 0.0002], ["Ga", 0.1664, 0.8365, 0.0015], ["Ga", 0.9995, 0.0014, 0.999], ["Ga", 0.1764, 0.3401, 0.9962], ["Ga", 0.3372, 0.6771, 0.0003], ["Ga", 0.3321, 0.1677, 0.0005], ["Ga", 0.5064, 0.5003, 0.9971], ["Ga", 0.6703, 0.8335, 0.997], ["Ga", 0.4991, 0.9988, 0.0103], ["Ga", 0.659, 0.3245, 0.0004], ["Ga", 0.8358, 0.6558, 0.9972], ["Ga", 0.8378, 0.1714, 0.9986], ["N", 0.1686, 0.6704, 0.0139], ["N", 0.3336, 0.0023, 0.0147], ["N", 0.1665, 0.1694, 0.0124], ["N", 0.3413, 0.5081, 0.0111], ["N", 0.5075, 0.8353, 0.0142], ["N", 0.499, 0.3339, 0.0132], ["N", 0.672, 0.667, 0.0108], ["N", 0.8323, 0.0016, 0.0119], ["N", 0.6689, 0.1653, 0.0141], ["N", 0.8324, 0.4903, 0.0124], ["N", 0.9955, 0.8304, 0.0124], ["N", 0.0069, 0.3339, 0.0122], ["Ga", 0.1667, 0.6667, 0.0528], ["Ga", 0.3307, 0.0005, 0.0541], ["Ga", 0.1657, 0.1675, 0.0517], ["Ga", 0.3343, 0.4999, 0.0511], ["Ga", 0.5014, 0.8304, 0.0536], ["Ga", 0.4999, 0.3342, 0.0523], ["Ga", 0.6676, 0.6664, 0.0509], ["Ga", 0.8329, 0.9999, 0.0514], ["Ga", 0.6704, 0.1696, 0.0537], ["Ga", 0.8338, 0.4997, 0.0519], ["Ga", 0.9979, 0.8326, 0.0518], ["Ga", 0.0019, 0.3334, 0.0516], ["N", 0.0, 0.5, 0.0654], ["N", 0.1667, 0.8333, 0.0654], ["N", 0.0, 0.0, 0.0654], ["N", 0.1667, 0.3333, 0.0654], ["N", 0.3333, 0.6667, 0.0654], ["N", 0.3333, 0.1667, 0.0654], ["N", 0.5, 0.5, 0.0654], ["N", 0.6667, 0.8333, 0.0654], ["N", 0.5, 0.0, 0.0654], ["N", 0.6667, 0.3333, 0.0654], ["N", 0.8333, 0.6667, 0.0654], ["N", 0.8333, 0.1667, 0.0654], ["Ga", 0.0, 0.5, 0.1049], ["Ga", 0.1667, 0.8333, 0.1049], ["Ga", 0.0, 0.0, 0.1049], ["Ga", 0.1667, 0.3333, 0.1049], ["Ga", 0.3333, 0.6667, 0.1049], ["Ga", 0.3333, 0.1667, 0.1049], ["Ga", 0.5, 0.5, 0.1049], ["Ga", 0.6667, 0.8333, 0.1049], ["Ga", 0.5, 0.0, 0.1049], ["Ga", 0.6667, 0.3333, 0.1049], ["Ga", 0.8333, 0.6667, 0.1049], ["Ga", 0.8333, 0.1667, 0.1049], ["N", 0.1667, 0.6667, 0.1178], ["N", 0.3333, 1.0, 0.1178], ["N", 0.1667, 0.1667, 0.1178], ["N", 0.3333, 0.5, 0.1178], ["N", 0.5, 0.8333, 0.1178], ["N", 0.5, 0.3333, 0.1178], ["N", 0.6667, 0.6667, 0.1178], ["N", 0.8333, 1.0, 0.1178], ["N", 0.6667, 0.1667, 0.1178], ["N", 0.8333, 0.5, 0.1178], ["N", 0.0, 0.8333, 0.1178], ["N", 1.0, 0.3333, 0.1178], ["Ga", 0.1667, 0.6667, 0.1573], ["Ga", 0.3333, 1.0, 0.1573], ["Ga", 0.1667, 0.1667, 0.1573], ["Ga", 0.3333, 0.5, 0.1573], ["Ga", 0.5, 0.8333, 0.1573], ["Ga", 0.5, 0.3333, 0.1573], ["Ga", 0.6667, 0.6667, 0.1573], ["Ga", 0.8333, 1.0, 0.1573], ["Ga", 0.6667, 0.1667, 0.1573], ["Ga", 0.8333, 0.5, 0.1573], ["Ga", 0.0, 0.8333, 0.1573], ["Ga", 1.0, 0.3333, 0.1573], ["N", 0.0, 0.5, 0.1703], ["N", 0.1667, 0.8333, 0.1703], ["N", 0.0, 0.0, 0.1703], ["N", 0.1667, 0.3333, 0.1703], ["N", 0.3333, 0.6667, 0.1703], ["N", 0.3333, 0.1667, 0.1703], ["N", 0.5, 0.5, 0.1703], ["N", 0.6667, 0.8333, 0.1703], ["N", 0.5, 0.0, 0.1703], ["N", 0.6667, 0.3333, 0.1703], ["N", 0.8333, 0.6667, 0.1703], ["N", 0.8333, 0.1667, 0.1703], ["Ga", 0.0, 0.5, 0.2098], ["Ga", 0.1667, 0.8333, 0.2098], ["Ga", 0.0, 0.0, 0.2098], ["Ga", 0.1667, 0.3333, 0.2098], ["Ga", 0.3333, 0.6667, 0.2098], ["Ga", 0.3333, 0.1667, 0.2098], ["Ga", 0.5, 0.5, 0.2098], ["Ga", 0.6667, 0.8333, 0.2098], ["Ga", 0.5, 0.0, 0.2098], ["Ga", 0.6667, 0.3333, 0.2098], ["Ga", 0.8333, 0.6667, 0.2098], ["Ga", 0.8333, 0.1667, 0.2098], ["N", 0.1667, 0.6667, 0.2227], ["N", 0.3333, 1.0, 0.2227], ["N", 0.1667, 0.1667, 0.2227], ["N", 0.3333, 0.5, 0.2227], ["N", 0.5, 0.8333, 0.2227], ["N", 0.5, 0.3333, 0.2227], ["N", 0.6667, 0.6667, 0.2227], ["N", 0.8333, 1.0, 0.2227], ["N", 0.6667, 0.1667, 0.2227], ["N", 0.8333, 0.5, 0.2227], ["N", 0.0, 0.8333, 0.2227], ["N", 1.0, 0.3333, 0.2227], ["H", 0.3333, 1.0, 0.2433], ["H", 0.1667, 0.1667, 0.2433], ["H", 0.3333, 0.5, 0.2433], ["H", 0.5, 0.8333, 0.2433], ["H", 0.6667, 0.6667, 0.2433], ["H", 0.6667, 0.1667, 0.2433], ["H", 0.8333, 0.5, 0.2433], ["H", 0.0, 0.8333, 0.2433], ["H", 1.0, 0.3333, 0.2433], ["O", 0.9937, 0.0038, 0.9621], ["Sr", 0.4408, 0.8828, 0.874], ["Sr", 0.6747, 0.0466, 0.8142], ["Sm", 0.2523, 0.6493, 0.7626], ["Sr", 0.6206, 0.1759, 0.6299], ["Sr", 0.0022, 0.2949, 0.636], ["O", 0.0674, 0.5406, 0.6702], ["O", 0.1735, 0.8084, 0.6041], ["Sm", 0.7735, 0.7829, 0.8204], ["Sm", 0.1221, 0.7604, 0.813], ["Sr", 0.8474, 0.7595, 0.6879], ["O", 0.2688, 0.9564, 0.723], ["O", 0.0319, 0.5151, 0.9632], ["O", 0.9308, 0.3784, 0.9088], ["O", 0.6038, 0.7869, 0.6032], ["Sr", 0.6749, 0.3903, 0.8093], ["O", 0.8393, 0.6168, 0.9607], ["O", 0.4168, 0.4442, 0.5995], ["O", 0.0614, 0.5643, 0.7909], ["Sr", 0.3682, 0.6063, 0.6204], ["Sm", 0.7515, 0.2743, 0.8797], ["O", 0.328, 0.1565, 0.9639], ["O", 0.7142, 0.3856, 0.6052], ["Sm", 0.0739, 0.0939, 0.8188], ["Sm", 0.1185, 0.9468, 0.8758], ["Sm", 0.8476, 0.4154, 0.6891], ["O", 0.1252, 0.4582, 0.5958], ["O", 0.9375, 0.8974, 0.8495], ["O", 0.6597, 0.658, 0.7244], ["O", 0.3501, 0.3472, 0.7243], ["O", 0.7764, 0.5198, 0.7678], ["O", 0.461, 0.3097, 0.7773], ["Sr", 0.5155, 0.0911, 0.7048], ["Sr", 0.5984, 0.8022, 0.751], ["Sm", 0.1749, 0.7046, 0.9413], ["O", 0.9851, 0.6184, 0.7239], ["O", 0.4107, 0.6064, 0.7772], ["O", 0.8373, 0.7251, 0.6055], ["Sr", 0.4955, 0.3842, 0.6813], ["Sm", 0.4846, 0.3028, 0.9375], ["O", 0.3208, 0.1358, 0.905], ["O", 0.3013, 0.6879, 0.9056], ["O", 0.9981, 0.0089, 0.9058], ["O", 0.7901, 0.2252, 0.6653], ["O", 0.9093, 0.1446, 0.8339], ["Sr", 0.2293, 0.018, 0.6305], ["Sr", 0.8265, 0.7946, 0.9377], ["O", 0.6394, 0.9674, 0.7138], ["O", 0.203, 0.3641, 0.9596], ["Sr", 0.4269, 0.5873, 0.8253], ["O", 0.1972, 0.8051, 0.8541], ["O", 0.9123, 0.4352, 0.8481], ["O", 0.2, 0.3582, 0.8146], ["Sr", 0.9105, 0.7719, 0.7534], ["Sr", 0.8219, 0.9955, 0.8745], ["O", 0.2325, 0.1016, 0.8433], ["Sm", 0.1627, 0.0084, 0.9379], ["O", 0.4546, 0.5559, 0.6588], ["O", 0.6269, 0.2769, 0.9637], ["O", 0.6092, 0.8341, 0.8423], ["Sr", 0.1704, 0.0877, 0.7003], ["Sr", 0.6316, 0.5343, 0.6249], ["Sr", 0.5323, 0.7399, 0.6899], ["O", 0.3003, 0.8442, 0.7864], ["Sm", 0.8124, 0.9204, 0.6205], ["O", 0.3157, 0.6877, 0.7183], ["O", 0.1275, 0.4179, 0.7543], ["O", 0.6257, 0.5632, 0.8272], ["Sr", 0.1726, 0.4219, 0.7041], ["Sr", 0.006, 0.2173, 0.9344], ["Sr", 0.3026, 0.0541, 0.7688], ["O", 0.3552, 0.7374, 0.9651], ["O", 0.9349, 0.9745, 0.7198], ["O", 0.5966, 0.1863, 0.8449], ["Sm", 0.9108, 0.43, 0.755], ["O", 0.6562, 0.8329, 0.9597], ["O", 0.7657, 0.8956, 0.6629], ["O", 0.5195, 0.4868, 0.9597], ["O", 0.6472, 0.3393, 0.715], ["O", 0.1794, 0.8639, 0.9652], ["O", 0.8217, 0.1934, 0.9621], ["O", 0.0875, 0.8458, 0.6689], ["Sm", 0.2817, 0.3585, 0.7707], ["O", 0.8079, 0.123, 0.6063], ["O", 0.4268, 0.1528, 0.6637], ["O", 0.7648, 0.9085, 0.7853], ["Sm", 0.8279, 0.4127, 0.9439], ["O", 0.8279, 0.2635, 0.7864], ["Sr", 0.601, 0.0081, 0.9456], ["Sm", 0.9984, 0.3631, 0.8172], ["Sm", 0.844, 0.0876, 0.6918], ["Sr", 0.0716, 0.5964, 0.8819], ["O", 0.0324, 0.0374, 0.6063], ["Sm", 0.5871, 0.4459, 0.7434], ["Sr", 0.3929, 0.5825, 0.94], ["O", 0.764, 0.5314, 0.6651], ["O", 0.9019, 0.2897, 0.7198], ["O", 0.6612, 0.0546, 0.8978], ["O", 0.4345, 0.1089, 0.5951], ["O", 0.0883, 0.7994, 0.9111], ["O", 0.9965, 0.8444, 0.7985], ["Sm", 0.1649, 0.7489, 0.6997], ["Sr", 0.4417, 0.2573, 0.8647], ["O", 0.1318, 0.1341, 0.7752], ["Sr", 0.9878, 0.65, 0.6333], ["Sr", 0.9229, 0.125, 0.7564], ["O", 0.6522, 0.3592, 0.9057], ["O", 0.0665, 0.209, 0.6751]]}, "structure_after_r2scan": {"lattice_angstrom": [[9.567, 5.524, 0.0], [-9.567, 5.524, 0.0], [0.0, 0.0, 49.522]], "sites_fractional": [["Ga", 0.0121, 0.4905, 0.5662], ["Ga", 0.163, 0.8295, 0.5677], ["Ga", 0.0119, 0.0096, 0.5687], ["Ga", 0.1673, 0.3488, 0.5678], ["Ga", 0.331, 0.6733, 0.5571], ["Ga", 0.3474, 0.1664, 0.5665], ["Ga", 0.4858, 0.4893, 0.5653], ["Ga", 0.6496, 0.8207, 0.5668], ["Ga", 0.486, 0.0172, 0.566], ["Ga", 0.6773, 0.3459, 0.5692], ["Ga", 0.8359, 0.678, 0.5685], ["Ga", 0.8237, 0.1542, 0.5688], ["N", 0.161, 0.6646, 0.552], ["N", 0.3179, 0.9923, 0.5505], ["N", 0.1793, 0.181, 0.5561], ["N", 0.3299, 0.5057, 0.5511], ["N", 0.4963, 0.8463, 0.5539], ["N", 0.5074, 0.3347, 0.5532], ["N", 0.6588, 0.6588, 0.5539], ["N", 0.8287, 0.9893, 0.5557], ["N", 0.6658, 0.1707, 0.555], ["N", 0.8479, 0.5108, 0.5556], ["N", 0.0021, 0.8397, 0.5542], ["N", 0.9889, 0.3168, 0.5526], ["Ga", 0.163, 0.6669, 0.5128], ["Ga", 0.331, 0.9987, 0.5128], ["Ga", 0.1687, 0.1685, 0.5155], ["Ga", 0.3327, 0.4982, 0.5124], ["Ga", 0.5026, 0.8381, 0.5134], ["Ga", 0.5015, 0.3328, 0.5142], ["Ga", 0.6665, 0.6653, 0.5146], ["Ga", 0.8339, 0.9991, 0.5155], ["Ga", 0.6678, 0.1685, 0.5151], ["Ga", 0.8352, 0.5019, 0.5155], ["Ga", 0.0004, 0.8345, 0.515], ["Ga", 0.9981, 0.3305, 0.5139], ["N", 0.0, 0.5, 0.5012], ["N", 0.1667, 0.8333, 0.5012], ["N", 0.0, 0.0, 0.5012], ["N", 0.1667, 0.3333, 0.5012], ["N", 0.3333, 0.6667, 0.5012], ["N", 0.3333, 0.1667, 0.5012], ["N", 0.5, 0.5, 0.5012], ["N", 0.6667, 0.8333, 0.5012], ["N", 0.5, 0.0, 0.5012], ["N", 0.6667, 0.3333, 0.5012], ["N", 0.8333, 0.6667, 0.5012], ["N", 0.8333, 0.1667, 0.5012], ["Ga", 0.0, 0.5, 0.4617], ["Ga", 0.1667, 0.8333, 0.4617], ["Ga", 0.0, 0.0, 0.4617], ["Ga", 0.1667, 0.3333, 0.4617], ["Ga", 0.3333, 0.6667, 0.4617], ["Ga", 0.3333, 0.1667, 0.4617], ["Ga", 0.5, 0.5, 0.4617], ["Ga", 0.6667, 0.8333, 0.4617], ["Ga", 0.5, 0.0, 0.4617], ["Ga", 0.6667, 0.3333, 0.4617], ["Ga", 0.8333, 0.6667, 0.4617], ["Ga", 0.8333, 0.1667, 0.4617], ["N", 0.1667, 0.6667, 0.4488], ["N", 0.3333, 1.0, 0.4488], ["N", 0.1667, 0.1667, 0.4488], ["N", 0.3333, 0.5, 0.4488], ["N", 0.5, 0.8333, 0.4488], ["N", 0.5, 0.3333, 0.4488], ["N", 0.6667, 0.6667, 0.4488], ["N", 0.8333, 1.0, 0.4488], ["N", 0.6667, 0.1667, 0.4488], ["N", 0.8333, 0.5, 0.4488], ["N", 0.0, 0.8333, 0.4488], ["N", 1.0, 0.3333, 0.4488], ["Ga", 0.1667, 0.6667, 0.4092], ["Ga", 0.3333, 1.0, 0.4092], ["Ga", 0.1667, 0.1667, 0.4092], ["Ga", 0.3333, 0.5, 0.4092], ["Ga", 0.5, 0.8333, 0.4092], ["Ga", 0.5, 0.3333, 0.4092], ["Ga", 0.6667, 0.6667, 0.4092], ["Ga", 0.8333, 1.0, 0.4092], ["Ga", 0.6667, 0.1667, 0.4092], ["Ga", 0.8333, 0.5, 0.4092], ["Ga", 0.0, 0.8333, 0.4092], ["Ga", 1.0, 0.3333, 0.4092], ["N", 0.0, 0.5, 0.3963], ["N", 0.1667, 0.8333, 0.3963], ["N", 0.0, 0.0, 0.3963], ["N", 0.1667, 0.3333, 0.3963], ["N", 0.3333, 0.6667, 0.3963], ["N", 0.3333, 0.1667, 0.3963], ["N", 0.5, 0.5, 0.3963], ["N", 0.6667, 0.8333, 0.3963], ["N", 0.5, 0.0, 0.3963], ["N", 0.6667, 0.3333, 0.3963], ["N", 0.8333, 0.6667, 0.3963], ["N", 0.8333, 0.1667, 0.3963], ["Ga", 0.0, 0.5, 0.3568], ["Ga", 0.1667, 0.8333, 0.3568], ["Ga", 0.0, 0.0, 0.3568], ["Ga", 0.1667, 0.3333, 0.3568], ["Ga", 0.3333, 0.6667, 0.3568], ["Ga", 0.3333, 0.1667, 0.3568], ["Ga", 0.5, 0.5, 0.3568], ["Ga", 0.6667, 0.8333, 0.3568], ["Ga", 0.5, 0.0, 0.3568], ["Ga", 0.6667, 0.3333, 0.3568], ["Ga", 0.8333, 0.6667, 0.3568], ["Ga", 0.8333, 0.1667, 0.3568], ["N", 0.1667, 0.6667, 0.3439], ["N", 0.3333, 1.0, 0.3439], ["N", 0.1667, 0.1667, 0.3439], ["N", 0.3333, 0.5, 0.3439], ["N", 0.5, 0.8333, 0.3439], ["N", 0.5, 0.3333, 0.3439], ["N", 0.6667, 0.6667, 0.3439], ["N", 0.8333, 1.0, 0.3439], ["N", 0.6667, 0.1667, 0.3439], ["N", 0.8333, 0.5, 0.3439], ["N", 0.0, 0.8333, 0.3439], ["N", 1.0, 0.3333, 0.3439], ["H", 0.3333, 1.0, 0.3233], ["H", 0.1667, 0.1667, 0.3233], ["H", 0.3333, 0.5, 0.3233], ["H", 0.5, 0.8333, 0.3233], ["H", 0.6667, 0.6667, 0.3233], ["H", 0.6667, 0.1667, 0.3233], ["H", 0.8333, 0.5, 0.3233], ["H", 0.0, 0.8333, 0.3233], ["H", 1.0, 0.3333, 0.3233], ["Ga", 0.0067, 0.4979, 0.0011], ["Ga", 0.1667, 0.8358, 0.0021], ["Ga", 0.9979, 0.9998, 0.9997], ["Ga", 0.1758, 0.3375, 0.9961], ["Ga", 0.3369, 0.6763, 0.0006], ["Ga", 0.3319, 0.1664, 0.0007], ["Ga", 0.5075, 0.5018, 0.9974], ["Ga", 0.6699, 0.8329, 0.9976], ["Ga", 0.4991, 0.9985, 0.0103], ["Ga", 0.6569, 0.3229, 0.0007], ["Ga", 0.8376, 0.6564, 0.9976], ["Ga", 0.8366, 0.1697, 0.9989], ["N", 0.1679, 0.6691, 0.014], ["N", 0.3338, 0.0018, 0.0149], ["N", 0.1662, 0.1678, 0.0125], ["N", 0.3406, 0.5068, 0.011], ["N", 0.5068, 0.8347, 0.0144], ["N", 0.4981, 0.3341, 0.0133], ["N", 0.6735, 0.6672, 0.0112], ["N", 0.8314, 0.0008, 0.0124], ["N", 0.6686, 0.165, 0.0143], ["N", 0.8316, 0.489, 0.0125], ["N", 0.9964, 0.8303, 0.0129], ["N", 0.0068, 0.331, 0.0125], ["Ga", 0.1666, 0.6666, 0.0529], ["Ga", 0.3308, 0.0006, 0.0541], ["Ga", 0.1657, 0.1675, 0.0517], ["Ga", 0.334, 0.4996, 0.0511], ["Ga", 0.5014, 0.8305, 0.0536], ["Ga", 0.4996, 0.3343, 0.0523], ["Ga", 0.6679, 0.6665, 0.051], ["Ga", 0.8327, 0.9999, 0.0516], ["Ga", 0.6703, 0.1695, 0.0537], ["Ga", 0.8334, 0.4994, 0.0519], ["Ga", 0.9979, 0.8326, 0.052], ["Ga", 0.0018, 0.3326, 0.0517], ["N", 0.0, 0.5, 0.0654], ["N", 0.1667, 0.8333, 0.0654], ["N", 0.0, 0.0, 0.0654], ["N", 0.1667, 0.3333, 0.0654], ["N", 0.3333, 0.6667, 0.0654], ["N", 0.3333, 0.1667, 0.0654], ["N", 0.5, 0.5, 0.0654], ["N", 0.6667, 0.8333, 0.0654], ["N", 0.5, 0.0, 0.0654], ["N", 0.6667, 0.3333, 0.0654], ["N", 0.8333, 0.6667, 0.0654], ["N", 0.8333, 0.1667, 0.0654], ["Ga", 0.0, 0.5, 0.1049], ["Ga", 0.1667, 0.8333, 0.1049], ["Ga", 0.0, 0.0, 0.1049], ["Ga", 0.1667, 0.3333, 0.1049], ["Ga", 0.3333, 0.6667, 0.1049], ["Ga", 0.3333, 0.1667, 0.1049], ["Ga", 0.5, 0.5, 0.1049], ["Ga", 0.6667, 0.8333, 0.1049], ["Ga", 0.5, 0.0, 0.1049], ["Ga", 0.6667, 0.3333, 0.1049], ["Ga", 0.8333, 0.6667, 0.1049], ["Ga", 0.8333, 0.1667, 0.1049], ["N", 0.1667, 0.6667, 0.1178], ["N", 0.3333, 1.0, 0.1178], ["N", 0.1667, 0.1667, 0.1178], ["N", 0.3333, 0.5, 0.1178], ["N", 0.5, 0.8333, 0.1178], ["N", 0.5, 0.3333, 0.1178], ["N", 0.6667, 0.6667, 0.1178], ["N", 0.8333, 1.0, 0.1178], ["N", 0.6667, 0.1667, 0.1178], ["N", 0.8333, 0.5, 0.1178], ["N", 0.0, 0.8333, 0.1178], ["N", 1.0, 0.3333, 0.1178], ["Ga", 0.1667, 0.6667, 0.1573], ["Ga", 0.3333, 1.0, 0.1573], ["Ga", 0.1667, 0.1667, 0.1573], ["Ga", 0.3333, 0.5, 0.1573], ["Ga", 0.5, 0.8333, 0.1573], ["Ga", 0.5, 0.3333, 0.1573], ["Ga", 0.6667, 0.6667, 0.1573], ["Ga", 0.8333, 1.0, 0.1573], ["Ga", 0.6667, 0.1667, 0.1573], ["Ga", 0.8333, 0.5, 0.1573], ["Ga", 0.0, 0.8333, 0.1573], ["Ga", 1.0, 0.3333, 0.1573], ["N", 0.0, 0.5, 0.1703], ["N", 0.1667, 0.8333, 0.1703], ["N", 0.0, 0.0, 0.1703], ["N", 0.1667, 0.3333, 0.1703], ["N", 0.3333, 0.6667, 0.1703], ["N", 0.3333, 0.1667, 0.1703], ["N", 0.5, 0.5, 0.1703], ["N", 0.6667, 0.8333, 0.1703], ["N", 0.5, 0.0, 0.1703], ["N", 0.6667, 0.3333, 0.1703], ["N", 0.8333, 0.6667, 0.1703], ["N", 0.8333, 0.1667, 0.1703], ["Ga", 0.0, 0.5, 0.2098], ["Ga", 0.1667, 0.8333, 0.2098], ["Ga", 0.0, 0.0, 0.2098], ["Ga", 0.1667, 0.3333, 0.2098], ["Ga", 0.3333, 0.6667, 0.2098], ["Ga", 0.3333, 0.1667, 0.2098], ["Ga", 0.5, 0.5, 0.2098], ["Ga", 0.6667, 0.8333, 0.2098], ["Ga", 0.5, 0.0, 0.2098], ["Ga", 0.6667, 0.3333, 0.2098], ["Ga", 0.8333, 0.6667, 0.2098], ["Ga", 0.8333, 0.1667, 0.2098], ["N", 0.1667, 0.6667, 0.2227], ["N", 0.3333, 1.0, 0.2227], ["N", 0.1667, 0.1667, 0.2227], ["N", 0.3333, 0.5, 0.2227], ["N", 0.5, 0.8333, 0.2227], ["N", 0.5, 0.3333, 0.2227], ["N", 0.6667, 0.6667, 0.2227], ["N", 0.8333, 1.0, 0.2227], ["N", 0.6667, 0.1667, 0.2227], ["N", 0.8333, 0.5, 0.2227], ["N", 0.0, 0.8333, 0.2227], ["N", 1.0, 0.3333, 0.2227], ["H", 0.3333, 1.0, 0.2433], ["H", 0.1667, 0.1667, 0.2433], ["H", 0.3333, 0.5, 0.2433], ["H", 0.5, 0.8333, 0.2433], ["H", 0.6667, 0.6667, 0.2433], ["H", 0.6667, 0.1667, 0.2433], ["H", 0.8333, 0.5, 0.2433], ["H", 0.0, 0.8333, 0.2433], ["H", 1.0, 0.3333, 0.2433], ["O", 0.9841, 0.9979, 0.963], ["Sr", 0.4351, 0.8763, 0.8737], ["Sr", 0.6576, 0.0336, 0.8134], ["Sm", 0.2507, 0.6511, 0.7618], ["Sr", 0.6155, 0.174, 0.6292], ["Sr", 0.0016, 0.2983, 0.6353], ["O", 0.0652, 0.5384, 0.6678], ["O", 0.1738, 0.8071, 0.6038], ["Sm", 0.7524, 0.7565, 0.8195], ["Sm", 0.1168, 0.7587, 0.8139], ["Sr", 0.8428, 0.7549, 0.6878], ["O", 0.2614, 0.9523, 0.7237], ["O", 0.031, 0.501, 0.9644], ["O", 0.935, 0.3724, 0.9083], ["O", 0.5961, 0.7809, 0.6028], ["Sr", 0.659, 0.3757, 0.8085], ["O", 0.8491, 0.6219, 0.9614], ["O", 0.4094, 0.4392, 0.599], ["O", 0.0534, 0.5636, 0.7894], ["Sr", 0.3587, 0.6016, 0.6203], ["Sm", 0.7478, 0.2673, 0.8784], ["O", 0.3273, 0.1518, 0.9643], ["O", 0.7106, 0.3869, 0.6052], ["Sm", 0.0496, 0.0754, 0.8173], ["Sm", 0.111, 0.9402, 0.8757], ["Sm", 0.8426, 0.4146, 0.6873], ["O", 0.1243, 0.4588, 0.5955], ["O", 0.9191, 0.8774, 0.8492], ["O", 0.652, 0.6618, 0.723], ["O", 0.341, 0.3396, 0.7229], ["O", 0.7685, 0.5342, 0.7702], ["O", 0.4539, 0.2965, 0.7773], ["Sr", 0.5079, 0.0891, 0.7064], ["Sr", 0.5933, 0.8014, 0.7508], ["Sm", 0.1666, 0.6933, 0.9415], ["O", 0.9726, 0.6222, 0.7217], ["O", 0.4107, 0.6047, 0.778], ["O", 0.8346, 0.723, 0.6047], ["Sr", 0.488, 0.3798, 0.6804], ["Sm", 0.478, 0.3055, 0.9366], ["O", 0.3099, 0.1378, 0.9029], ["O", 0.3028, 0.6805, 0.9048], ["O", 0.981, 0.9985, 0.9059], ["O", 0.7866, 0.2222, 0.6633], ["O", 0.8871, 0.1378, 0.8357], ["Sr", 0.2264, 0.017, 0.6301], ["Sr", 0.8164, 0.7873, 0.9379], ["O", 0.6303, 0.9644, 0.7149], ["O", 0.2036, 0.3541, 0.9594], ["Sr", 0.4075, 0.5763, 0.8266], ["O", 0.1983, 0.7988, 0.8558], ["O", 0.9082, 0.4429, 0.8475], ["O", 0.1903, 0.3509, 0.8154], ["Sr", 0.9089, 0.7824, 0.7529], ["Sr", 0.8046, 0.9785, 0.8742], ["O", 0.2218, 0.0856, 0.84], ["Sm", 0.1547, 0.003, 0.938], ["O", 0.4398, 0.5461, 0.6589], ["O", 0.6191, 0.2724, 0.9644], ["O", 0.5976, 0.82, 0.8417], ["Sr", 0.1666, 0.0863, 0.6998], ["Sr", 0.625, 0.5355, 0.6241], ["Sr", 0.5262, 0.7351, 0.6893], ["O", 0.3043, 0.8467, 0.7878], ["Sm", 0.8111, 0.9208, 0.6203], ["O", 0.3123, 0.6804, 0.7167], ["O", 0.1173, 0.413, 0.7542], ["O", 0.5931, 0.5317, 0.8303], ["Sr", 0.1708, 0.4181, 0.7033], ["Sr", 0.9999, 0.2113, 0.9341], ["Sr", 0.29, 0.0461, 0.7697], ["O", 0.357, 0.7359, 0.9654], ["O", 0.9316, 0.9722, 0.7193], ["O", 0.5847, 0.1765, 0.8438], ["Sm", 0.8974, 0.4305, 0.7537], ["O", 0.6541, 0.8316, 0.9605], ["O", 0.753, 0.884, 0.6632], ["O", 0.5259, 0.4964, 0.9601], ["O", 0.649, 0.3384, 0.7167], ["O", 0.1821, 0.8612, 0.9659], ["O", 0.8168, 0.1884, 0.9624], ["O", 0.0794, 0.845, 0.6669], ["Sm", 0.274, 0.3523, 0.771], ["O", 0.806, 0.1254, 0.6058], ["O", 0.4224, 0.1468, 0.6645], ["O", 0.7624, 0.9063, 0.7852], ["Sm", 0.8234, 0.4067, 0.9437], ["O", 0.8081, 0.255, 0.7855], ["Sr", 0.5946, 0.0011, 0.9458], ["Sm", 0.9863, 0.3578, 0.8164], ["Sm", 0.8376, 0.0831, 0.6909], ["Sr", 0.0706, 0.5899, 0.882], ["O", 0.0366, 0.0387, 0.6055], ["Sm", 0.5787, 0.4483, 0.7432], ["Sr", 0.3877, 0.5785, 0.9401], ["O", 0.7491, 0.5293, 0.6643], ["O", 0.8992, 0.2866, 0.7185], ["O", 0.6515, 0.0442, 0.8982], ["O", 0.4311, 0.1074, 0.5952], ["O", 0.0795, 0.7897, 0.9113], ["O", 0.9959, 0.849, 0.7974], ["Sm", 0.1621, 0.7484, 0.6977], ["Sr", 0.4285, 0.2533, 0.8605], ["O", 0.1159, 0.1259, 0.7733], ["Sr", 0.9819, 0.6489, 0.6315], ["Sr", 0.9123, 0.1247, 0.7551], ["O", 0.6549, 0.3573, 0.906], ["O", 0.0652, 0.2067, 0.6737]]}, "definitions": "The barrier for holes is the channel's valence edge less the insulator's, and that for electrons is the insulator's conduction edge less the channel's. By our own rule, the glass's valence edge passes over one filled level for every 20 anions, which in oxides usually puts it 0.2 to 0.7 eV under the highest, and with nitrogen can put it further. Its conduction edge passes over up to as many empty levels that are spread over fewer than ten atoms.", "run_times": ["r²SCAN and HSE06 on the channel's crystal in our DFT code (4 atoms): 11 s on 16 vCPUs (Intel Xeon).", "melt, quench and vibrations of the glass with PET-MAD, 6 runs (99 atoms): 731 to 2,179 s each on 4 vCPUs (AMD EPYC, Intel Xeon).", "r²SCAN relaxation of the glass in our DFT code, 6 runs (99 atoms): 181 to 901 s each on 16 vCPUs (Intel Xeon).", "levels of the glass in our DFT code, once with HSE06 and twice with dielectric-dependent PBE0, 6 runs (99 atoms): 535 to 1,713 s each on 16 vCPUs (Intel Xeon).", "melt and quench of the insulator on the channel with PET-MAD, 10 runs (276 atoms): 466 to 3,354 s each on 16 vCPUs (AMD EPYC, Intel Xeon).", "r²SCAN relaxation of the stack in our DFT code, 10 runs (366 atoms): 627 to 1,033 s each on 16 vCPUs (Intel Xeon)."]}